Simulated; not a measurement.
{"formula": "NaBH4", "space_group": "P4_2/nmc", "property": "point defect", "of": {"defect": "Be on B's site"}, "method": {"name": "r²SCAN supercell at one k-point, searched from several starting structures in PBEsol, corrected for its size, and set against HSE06's band edges", "program": "VASP 6.6.1, with our DFT code for the band edges and the permittivity, and pydefect 0.10.1 for the correction", "known_error": "Twenty-four acceptors' levels were 0.26 eV from measured ones on average, and mostly too deep; formation energies were 0.5 eV off for Schottky and Frenkel pairs, nearly all in halides, and a like calculation of neutral oxygen vacancies was 0.8 eV off."}, "notes": ["Charges from +3 to −1 were calculated, in a supercell of 96 atoms whose images lie 10.4 Å apart. There, at one mean-value k-point, away from Γ, VASP relaxed 16 defect structures with PBEsol, and then, with r²SCAN, the best at each charge that the defect held. A relaxation stops, often at its first step in the second functional, once it is predicted to gain under 4 meV more in the first or 8 meV in the second, and that gain is counted. One that runs out of steps may have up to 50 meV left. The size correction (after Kumagai and Oba) uses a static permittivity of 4.9 to 7.6 by axis.", "The remaining notes are on the crystal's structure and ground state.", "The gap in r²SCAN is typically 20 to 30% too narrow, by our tests."], "caution": "Some of these results are doubtful; see the notes after them.", "values": {"stable_charges": null, "transition_levels": null, "formation_energy_with_fermi_level_at_valence_band_top_eV": null, "formation_energy_with_fermi_level_in_mid_gap_eV": null}, "structure": {"origin_choice": 2, "cell": {"a": 4.294, "c": 5.802}, "sites": [["Na", "2a", 0.75, 0.25, 0.75], ["B", "2b", 0.75, 0.25, 0.25], ["H", "8g", 0.25, 0.5175, 0.6295]], "relaxed_in": "r²SCAN", "starting_structure": "a calculated one from the Materials Project"}, "ground_state": {"method": "r²SCAN", "program": "our DFT code", "energy_above_hull_meV_per_atom": 0, "magnetic_order": "none"}, "notes_on_the_results": {"notes": ["The band edges are HSE06's, by our DFT code, 7.6 eV apart. Aligned by the mean electrostatic potential, HSE06's valence-band top lies 0.55 eV below r²SCAN's, and its conduction-band bottom 0.25 eV above r²SCAN's, whose gap is 6.82 eV with the supercell's settings. Unless it is said below, a deep level stays put while those edges move, so its depth changes by that edge's shift.", "The defect's levels aren't settled, since at a charge of +3 and +2 the whole cell rearranged. Started from the same rearrangement, the perfect supercell gains nothing that matters in PBEsol, so the rearrangement is the defect's own, and reaches too far for this cell.", "The study goes on without counting those runs of the defect, so none of the numbers below is settled. That leaves no calculated state at a charge of +2, though one there may be stable. It may lie far lower, so any formation energy below may be far too high, and any charge beyond those that were calculated is a guess. As the Fermi level rises through the gap, the defect's charge goes from +3 to +1, then −1. (+3/+1) isn't settled: at a charge of +2, a state that holds its electron may be missing. Whatever that state's energy, the charges +3 and +1 cross 2.37 eV above the valence-band top and 5.25 eV below the conduction-band bottom. The charge of +1 may not be stable at all, since the state at a charge of +2 may lie lower. (+1/−1) lies 3.69 eV above the valence-band top and 3.93 eV below the conduction-band bottom. It takes more than one electron at once (negative U), and there the charge 0 lies 0.91 eV higher. A missing state could only deepen the acceptor level.", "At a charge of −1, it has 4 H at 1.42 Å, where B had 4 H at 1.22 Å. At a charge of +1, it has 3 H at 1.37 to 1.59 Å, where B had 4 H at 1.22 Å (of which 2 H are now 1.79 to 1.91 Å away), and lies 1.0 Å off the site, and 2 H atoms have moved 1.9 to 2.2 Å towards the defect's site, and two H have formed a bond of 0.78 Å. At a charge of +3, it has 5 H at 1.38 to 1.62 Å, where B had 4 H at 1.22 Å (of which 3 H are now 2.38 to 3.06 Å away), and lies 2.4 Å off the site, and 3 H atoms have moved 2.1 to 2.6 Å off their sites, and two H have formed a bond of 0.75 Å.", "Formation energy, not settled: 2.17 eV with the Fermi level in mid-gap (−6.13 eV at the valence-band top and −1.64 eV at the conduction-band bottom), with chemical potentials, counted from the elements at 0 K, of −0.04 eV for Be and −0.29 eV for B, in equilibrium with solid NaH from the Materials Project, solid Na₂B₁₂H₁₂ from the Materials Project and solid Na₂BeH₄ (structure by analogy). By these energies the crystal can't form from H₂ at 1000 K and 1 bar (−0.71 eV for H), so the growth that needs the least of that gas is taken, whether or not it is the best. Where the energy is below zero, the defect would form until it had moved the Fermi level.", "At a charge of +3 and +2 at least one starting structure didn't settle, or rearranged the whole cell, and is left out.", "These further numbers aren't settled. A state at a charge of +2 isn't counted, since the whole cell rearranged. If it is counted, then by r²SCAN's own states, at +3, +2, +1, 0 and −1, the metastable (+3/+2) lies 3.21 eV above the valence-band top, and the uncounted state at a charge of +2 misses being stable by 0.84 eV.", "At a charge of +3 it has moved so far that it is really an interstitial beside a vacancy. This Be has no valence electron left to give once the defect's charge is −1, so at +1 and +3 the further holes are on the host's atoms. Only the nearest neighbours are listed, so longer bonds may be left out."]}, "run_times": {"this_property": ["Our DFT code, r²SCAN single point, 2 runs (12 atoms): 5 s (96 k-points) and 5 s (360 k-points) on 4 vCPUs (Intel Xeon).", "Our DFT code, HSE06 single point with band energies (12 atoms, 54 k-points, bands at 4 k-points): 10 s on 16 vCPUs (AMD EPYC).", "Our DFT code, r²SCAN single point with band energies (12 atoms, 245 k-points, bands at 4 k-points): 4 s on 4 vCPUs (AMD EPYC).", "Our DFT code, r²SCAN DFPT Γ-point phonons, permittivity and Born charges with their ground state (12 atoms, 96 k-points, further k-points of its own for the field's response): 17 s on 4 vCPUs (Intel Xeon Platinum 8488C).", "pydefect, finite-size charge corrections, 20 runs: 2 to 4 s each on 4 vCPUs, summing to 51 s.", "Its runs, timed or not, include those on the perfect crystal, and any on an element, but not those behind its hull of competing phases."]}}